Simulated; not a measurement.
{"formula": "NaInHfCl6", "space_group": "P-31c", "property": "relaxed structure and formation energy", "method": {"name": "r²SCAN+rVV10", "program": "dft"}, "notes": ["A learned potential took the relaxation's first steps, and DFT finished it. No distortion of lower symmetry was looked for, except any that an order of spins or orbitals brings, so the crystal may be unstable against one.", "The values with spin–orbit coupling rest on a further run, with no atom moved. All the others leave it out.", "The hull is built from a list of measured and predicted phases of these elements, in the same method. Most of those were relaxed by a learned potential and then loosely by DFT, which in a few left the potential's cell as it was.", "In our tests the cohesive energies of 22 transition metals missed by 0.4 eV per atom on average, and a compound carries its elements' errors in proportion.", "The formation energy is relative to bcc Na, fcc In, hcp Hf and Cl₂ molecules.", "Our list of phases has no other structure of this formula, so none was compared.", "The gap of a halide in r²SCAN+rVV10 is typically 25 to 35% too narrow, by our tests."], "structure": {"cell": {"a": 6.907, "c": 12.65}, "sites": [["Na", "2c", "1/3", "2/3", 0.25], ["In", "2b", 0, 0, 0], ["Hf", "2d", "2/3", "1/3", 0.25], ["Cl", "12i", 0.0329, 0.3899, 0.6369]], "relaxed_in": "r²SCAN+rVV10", "before_relaxation": {"source": "a calculated one from the Alexandria database", "space_group": "P-31c", "cell": {"a": 7.03, "c": 13.355}, "sites": [["Na", "2c", "1/3", "2/3", 0.25], ["In", "2b", 0, 0, 0], ["Hf", "2d", "2/3", "1/3", 0.25], ["Cl", "12i", 0.0391, 0.3889, 0.6431]]}}, "values": {"formation_energy_eV_per_atom": -1.919, "energy_above_hull_meV_per_atom": 33, "cohesive_energy_eV_per_atom": 3.96, "band_gap_eV": 2.71, "gap_is_direct": false, "least_direct_gap_eV": 2.94, "density_g_per_cm3": 3.36, "volume_Å3_per_atom": 29.03, "magnetic_order": "none", "formation_energy_with_spin_orbit_eV_per_atom": -1.916, "band_gap_with_spin_orbit_eV": 2.67, "least_direct_gap_with_spin_orbit_eV": 2.88, "dimensions_of_bonding": 3, "is_polar": false, "nearest_neighbours_Å": {"Hf–Cl": 2.46, "Na–Cl": 2.76, "In–Cl": 3.11}, "neighbours": {"Na": "6 Cl at 2.76 Å [NaCl₆ octahedron, angles 75 to 96°]", "In": "6 Cl at 3.11 Å [InCl₆ octahedron]", "Hf": "6 Cl at 2.46 Å [HfCl₆ octahedron, angles 86 to 95°]", "Cl": "1 Hf at 2.46 Å, 1 Na at 2.76 Å and 1 In at 3.11 Å"}, "shortest_distances_of_other_pairs_Å": {"Na–Hf": 3.99}, "lowest_mixture_of_other_formulas": [{"formula": "In2HfCl6", "space_group": "P2_1/c", "share_of_atoms": 0.5, "formation_energy_eV_per_atom": -1.709, "structure_is_from": "OQMD"}, {"formula": "Na2HfCl6", "space_group": "P2_1/c", "share_of_atoms": 0.5, "formation_energy_eV_per_atom": -2.196, "structure_is_from": "OQMD"}], "energy_above_that_mixture_meV_per_atom": 33}, "notes_on_the_results": {"notes": ["Through its 6 Cl, Na shares edges with 3 Hf, and corners with 6 In. Through its 6 Cl, In shares corners with 6 Na and 6 Hf. Through its 6 Cl, Hf shares edges with 3 Na, and corners with 6 In.", "No moments survive from a start with parallel spins.", "The band gap is indirect, from Γ to M. The least direct gap lies at Γ."], "on_the_method": {"known_error": "On compounds with a large volume per atom in our tests, it missed measured formation enthalpies by 0.06 eV per atom and volumes by 1.7% on average. Its competing phases and elements may have used any of our builds. Put on one zero, their energies agreed within 0.13 meV per atom in nine of ten, but about one magnetic run in fifty ended in another state."}}, "run_times": {"relaxation_and_ground_state": ["The learned potential PET-MAD, first guess at the structure, which DFT may not use (18 atoms): 16 s on 4 vCPUs (AMD EPYC).", "r²SCAN+rVV10 single point, 2 runs (18 atoms): 17 s (18 k-points) and 30 s (32 k-points, spin-polarised) on 4 vCPUs (Intel Xeon).", "r²SCAN+rVV10 relaxation, 2 runs (18 atoms): 6 s (75 k-points, 2 steps) and 24 s (32 k-points, 7 steps) on 16 vCPUs (Intel Xeon).", "r²SCAN+rVV10 single point with band energies (18 atoms, 32 k-points, bands at 25 k-points): 13 s on 16 vCPUs (Intel Xeon).", "r²SCAN+rVV10 single point with band energies (18 atoms, 32 k-points, bands at 9 k-points): 26 s on 4 vCPUs (Intel Xeon).", "r²SCAN+rVV10+SOC single point with band energies (18 atoms, 18 k-points, bands at 9 k-points): 18 s on 16 vCPUs (Intel Xeon).", "Together these used 22 vCPU-minutes."]}}